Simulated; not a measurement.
{"formula": "Na5W14O44", "space_group": "P-1", "property": "orbital make-up of the electronic states", "method": {"name": "r²SCAN+U (U = 3 eV on W), with Löwdin's projections of the states", "program": "our DFT code", "known_error": "In our tests on eleven compounds of Cr to Ni, VASP's U, which acts on other orbitals than our DFT code's, gave the d states 1 to 9 points more of the valence edge, in one made the lowest empty state another band's, and moved the d states' centre up by up to 0.4 eV and the anion's p down by up to 0.6 in the five where those were compared, while another choice of orbitals often changes a share by 10 to 60% of itself."}, "notes": ["Our DFT code projects the states on free atoms' orbitals, made orthogonal by Löwdin's method, and our own script averages over energy, so counts and shares are approximate.", "A shell's centre is the mean energy of the middle 80% of its filled states, over all its element's atoms, and its marks are the means around their 10% and 90% points. Its count includes its share of the bonds, so a formally empty shell has one too.", "What a shell has below the lowest energy that is counted, as in the 2s bands of N, O and F, is left out, so its count can be short.", "Energies are from the Fermi level, and states are counted down to −12 eV. A shell may have gaps between its marks, so its centre is a mean and needn't be a level. Weight in a distant band can pull a mark far out, and the centre too.", "The U lowers the filled states of the shell that it acts on and raises the empty ones, so these figures depend on its size.", "Densities of states are of both spins, and are converged to about 5%, except beside narrow peaks and in dips. Those at the Fermi level are averaged over about 0.1 eV, so beside a steep edge they take in its tail.", "The rest of the states lies in shells that aren't named, such as most elements' outer s, or in no orbital, as between the atoms. Most metals' empty p shells aren't projected on, so their neighbours' counts and shares take in part of that weight.", "These states are calculated without spin–orbit coupling, which would split W 5d.", "The remaining notes are on the crystal's structure and ground state.", "r²SCAN+U can choose the wrong magnetic order, or give one to a crystal that really has none."], "caution": "The crystal's structure or ground state is in some doubt; see the notes after the results.", "structure": {"cell": {"a": 7.289, "b": 7.308, "c": 18.515, "alpha": 96.15, "beta": 90.67, "gamma": 119.62}, "sites": [["Na", "1a", 0, 0, 0], ["Na", "2i", 0.1883, 0.3434, 0.1612], ["Na", "2i", 0.3008, 0.058, 0.6128], ["W", "2i", 0.1895, 0.864, 0.1845], ["W", "2i", 0.2255, 0.4552, 0.3732], ["W", "2i", 0.213, 0.9561, 0.4014], ["W", "2i", 0.2783, 0.552, 0.5962], ["W", "2i", 0.2903, 0.1251, 0.8194], ["W", "2i", 0.3173, 0.6344, 0.8139], ["W", "2i", 0.3445, 0.6869, 0.0267], ["O", "2i", 0.0131, 0.05, 0.8482], ["O", "2i", 0.0227, 0.4163, 0.8271], ["O", "2i", 0.0598, 0.618, 0.6085], ["O", "2i", 0.0689, 0.26, 0.6089], ["O", "2i", 0.1503, 0.173, 0.3917], ["O", "2i", 0.1882, 0.9173, 0.2794], ["O", "2i", 0.1988, 0.4081, 0.2805], ["O", "2i", 0.208, 0.8198, 0.0651], ["O", "2i", 0.2172, 0.4245, 0.0469], ["O", "2i", 0.2327, 0.8394, 0.8264], ["O", "2i", 0.2425, 0.086, 0.7265], ["O", "2i", 0.2606, 0.5141, 0.5014], ["O", "2i", 0.249, 0.991, 0.4944], ["O", "2i", 0.2913, 0.5856, 0.7179], ["O", "2i", 0.3003, 0.7442, 0.3844], ["O", "2i", 0.3358, 0.6836, 0.9311], ["O", "2i", 0.3824, 0.1756, 0.9378], ["O", "2i", 0.3845, 0.4196, 0.8321], ["O", "2i", 0.3934, 0.1612, 0.1737], ["O", "2i", 0.405, 0.7978, 0.1814], ["O", "2i", 0.4861, 0.4681, 0.6111], ["O", "2i", 0.4884, 0.8363, 0.6127]], "relaxed_in": "r²SCAN+U (U = 3 eV on W)", "starting_structure": "a measured one from the Crystallography Open Database"}, "values": {"filled_shells": {"W 5d": {"electrons_per_atom": 3.0, "centre_eV": -6.93, "lower_mark_eV": -8.8, "upper_mark_eV": -5.0}, "O 2p": {"electrons_per_atom": 4.8, "centre_eV": -5.38, "lower_mark_eV": -8.1, "upper_mark_eV": -3.5}}, "states_at_the_fermi_level_per_eV_per_atom": 0.047, "mean_states_per_eV_per_atom_in_ranges_from_the_fermi_level": {"−1.5 to 0 eV": 0.011, "−0.3 to 0 eV": 0.053, "0 to 0.3 eV": 0.2, "0 to 1.5 eV": 0.3}, "shares_at_the_fermi_level_percent": {"W 5d": 71, "O 2p": 25, "the rest": 4}, "states_at_the_fermi_level_per_eV_per_atom_of_its_element": {"W 5d": 0.15, "O 2p": 0.017}}, "ground_state": {"method": "r²SCAN+U", "program": "our DFT code", "energy_above_hull_meV_per_atom": 10, "magnetic_order": "ferromagnetic", "kind_of_order_is_decided_in_this_method": false}, "notes_on_the_results": {"notes": ["Within 1.5 eV of the Fermi level the density of states, per eV and atom and averaged over about 0.1 eV, is highest (0.45) at +0.85 eV. Unaveraged, it is under 0.002, as in a gap or a very light band, from about −2.93 to −0.28 eV.", "The remaining notes are on the crystal's structure and ground state.", "The magnetic order is undecided, since a rougher run with opposed spins, which are slight within the atomic spheres, ended near or below parallel spins and wasn't followed up.", "The electrons with a U may settle in several states, and this is the lowest that a search found in this cell.", "The ground state's Fermi level lies about 0.2 eV above a gap of about 2.7 eV, with 1 electron between them for every 63 atoms. A functional without exact exchange, or a high symmetry, can spread out a carrier that the real crystal traps.", "The crystal comes out as a metal with its U, which suits insulators: a U favours moments, and an order of charges or orbitals that would open a gap can be missed.", "Spin–orbit coupling takes the ground state's density of states at the Fermi level from 0.05 to 0.08 per eV per atom."]}, "run_times": {"this_property": ["Our DFT code, r²SCAN+U single point with density of states (63 atoms, 108 k-points, 484-point k-mesh for the density of states, spin-polarised): 24 min on 32 vCPUs (Intel Xeon)."]}}